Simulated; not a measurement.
{"formula": "Ca3SiO", "space_group": "Imma", "property": "point defect", "of": {"defect": "Si vacancy"}, "method": {"name": "DD-RSH-CAM supercell at one k-point, with the atoms held where r²SCAN left them after a search in PBEsol, and corrected for its size", "program": "VASP 6.6.1, with our DFT code for the band gap and the permittivities, and pydefect 0.10.1 for the correction", "known_error": "Seven anion vacancies' levels were 0.2 eV from measured ones on average."}, "notes": ["Those differ slightly, which adds to the error of any difference between the runs, and can by itself fail a check.", "Charges from +4 to +2 were calculated, in a supercell of 60 atoms whose images lie 11.5 Å apart. There, at one mean-value k-point, away from Γ, VASP relaxed five defect structures with PBEsol, and then, with r²SCAN, the best at each charge that the defect held. A relaxation stops, often at its first step in the second functional, once it is predicted to gain under 4 meV more in the first or 8 meV in the second, and that gain is counted. One that runs out of steps may have up to 50 meV left. The size correction (after Kumagai and Oba) uses a static permittivity of 28 to 32 by axis, from our DFT code's perturbation theory with r²SCAN. That functional gives this crystal a direct gap of only 0.30 eV, so the permittivity is a rough one, from a coarse k-mesh that avoids the points of high symmetry.", "The remaining notes are on the crystal's structure and ground state.", "A measured crystal that otherwise matches it is reported with a distortion to a lower symmetry, which the calculated one lacks."], "caution": "Some of these results are doubtful; see the notes after them.", "structure": {"cell": {"a": 6.636, "b": 9.387, "c": 6.659}, "sites": [["Ca", "4e", 0, 0.25, 0.0361], ["Ca", "8g", 0.25, 0.5184, 0.25], ["Si", "4e", 0, 0.25, 0.501], ["O", "4a", 0, 0, 0]], "relaxed_in": "r²SCAN", "starting_structure": "a calculated one from the Materials Project"}, "values": {"host_band_gap_eV": 0.5, "stable_charges": [2, 1, 0], "further_charges_may_be_stable": true, "transition_levels": [{"charges": "+2/+1", "above_valence_band_eV": 0.49, "below_conduction_band_eV": 0.01, "kind": "shallow donor"}, {"charges": "+1/0", "above_valence_band_eV": 0.5, "below_conduction_band_eV": 0.0, "kind": "shallow donor"}]}, "ground_state": {"method": "r²SCAN", "program": "our DFT code", "energy_above_hull_meV_per_atom": 0, "magnetic_order": "none"}, "notes_on_the_results": {"notes": ["VASP then ran DD-RSH-CAM on two of the defect's structures and on the perfect cell, with the atoms held. Those are the states that were stable in r²SCAN or might become so, and the hybrid hasn't tested any other charge. The valence-band top is the perfect cell's highest level, moved by r²SCAN's step from its k-point to the true top, and the gap of 0.5 eV is DD-RSH-CAM's by our DFT code. DD-RSH-CAM's share of exact exchange falls from 100% at short range to 7% at long range, which is the inverse of the crystal's electronic permittivity, and is half way between at 0.4 Å.", "As the Fermi level rises through the gap, the defect's charge goes from +2 to +1, then 0. (+2/+1) is shallow: no supercell had that charge, and a hydrogen-like model with a calculated band mass of 0.17 free-electron masses binds it by roughly 0.01 eV. (+1/0) is shallow: no supercell had that charge, and a hydrogen-like model with a calculated band mass of 0.17 free-electron masses binds it by under 0.01 eV. No negative state was found to be stable in the gap.", "Counting from the valence-band top, the study from r²SCAN's energies, in HSE06's gap of 0.6 eV, has (+2/+1) shallow, about 0.01 eV from the conduction-band bottom by a hydrogen-like model; (+1/0) shallow, under 0.01 eV from the conduction-band bottom by a hydrogen-like model.", "At a charge of +2, its 12 nearest Ca (at first 3.10 to 3.56 Å away) move about 0.1 Å outwards.", "No run was made at a charge of +1 and 0, so a deeper state there isn't ruled out. No run was made at a negative charge, since the search stops where PBEsol shows no level of the defect's own for more electrons, so such a state isn't ruled out.", "A shallow level's depth isn't the hybrid's own, since the model takes its mass and permittivity from the study in r²SCAN. In our tests on nine oxides of Zn, Cd or main-group metals, DD-RSH-CAM's gap was always wider than the measured one, by 0.7 eV on average. So this gap may be too wide, and levels may lie nearer one edge or both than is given.", "The remaining notes are on the crystal's structure and ground state.", "In r²SCAN, a gap as narrow as this crystal's is often half the real one, or less."]}, "run_times": {"this_property": ["Our DFT code, r²SCAN DFPT permittivity and Born charges with their ground state (10 atoms, 192 k-points, 2,592-point k-mesh for the density and further k-points of its own for the field's response): 2.2 min on 16 vCPUs (AMD EPYC).", "Our DFT code, RPA@r²SCAN dielectric matrix at one q-point with its ground state (10 atoms, 4 k-points, 865 empty bands, 150 eV screening cutoff): 13 s on 16 vCPUs (AMD EPYC).", "Our DFT code, DD-RSH-CAM single point (10 atoms, 4×4×4 k-mesh): 35 s on 16 vCPUs (AMD EPYC).", "Our DFT code, r²SCAN single point (10 atoms, 48 k-points): 4 s on 4 vCPUs (AMD EPYC).", "Our DFT code, HSE06 single point (10 atoms, 4×4×4 k-mesh): 19 s on 16 vCPUs (AMD EPYC).", "Our DFT code, r²SCAN single point with band energies (10 atoms, 108 k-points, bands at 4 k-points): 10 s on 4 vCPUs (AMD EPYC).", "Our DFT code, r²SCAN DFPT permittivity and Born charges with their ground state (10 atoms, 48 k-points): 64 s on 16 vCPUs (AMD EPYC).", "Our DFT code, r²SCAN DFPT Γ-point phonons with their ground state (10 atoms, 48 k-points): 5.3 min on 16 vCPUs (AMD EPYC).", "pydefect, finite-size charge corrections, 10 runs: 2 to 6 s each on 4 vCPUs (AMD EPYC), summing to 26 s.", "Its runs, timed or not, include those on the perfect crystal, and the semilocal search for the defect's structures."]}}